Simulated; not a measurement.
{"formula": "Ca3LaSb3", "space_group": "P2_13", "property": "effective masses", "method": {"name": "r²SCAN+rVV10 without spin–orbit coupling or phonons, as the bare bands' conductivity masses, averaged over each edge's carriers at 300 K", "program": "The DFT code and BoltzTraP2 26.3.1", "known_error": "In our tests against HSE06 with spin–orbit coupling, r²SCAN's mean masses were 8% off for the electrons of 12 semiconductors and 13% off for the holes of nine, which were mostly too light."}, "notes": ["The distance to the next band is the least at one k-point, among the states within 0.1 eV of the edge.", "Spin–orbit coupling on its heavy atoms can change the masses markedly.", "Spin–orbit coupling splits a degenerate valence top, and in our tests on nine cubic crystals made the holes' density-of-states mass 1.8 times lighter.", "Coordinates of k are in the reciprocal axes of the conventional cell.", "The remaining notes are on the crystal's structure and ground state.", "Without spin–orbit coupling, a narrow gap in r²SCAN+rVV10 of a compound of Sb, Te, Hg or Tl can be too wide as well as too narrow.", "With spin–orbit coupling a gap in r²SCAN+rVV10 is usually too narrow, so it needn't be nearer the real one than the gap without."], "caution": "The crystal's structure or ground state is in some doubt; see the notes after the results.", "structure": {"cell": {"a": 9.532}, "sites": [["Ca", "4a", 0.0711, 0.0711, 0.0711], ["Ca", "4a", 0.5744, 0.5744, 0.5744], ["Ca", "4a", 0.8204, 0.8204, 0.8204], ["La", "4a", 0.3194, 0.3194, 0.3194], ["Sb", "12b", 0.0019, 0.7498, 0.1233]], "relaxed_in": "r²SCAN+rVV10", "starting_structure": "a calculated one from the Alexandria database"}, "values": {"electron_mass_mₑ": 2.4, "electron_density_of_states_mass_mₑ": 7.9, "effective_density_of_conduction_states_at_300_K_per_cm3": 5.6e+20, "conduction_bottom_at": "near k = (0.27, 0, 0.15)", "distance_to_the_next_conduction_band_eV": 0.0, "hole_mass_mₑ": 0.36, "hole_density_of_states_mass_mₑ": 0.69, "effective_density_of_valence_states_at_300_K_per_cm3": 1.4e+19, "valence_top_at": "Γ", "distance_to_the_next_valence_band_eV": 0.0}, "ground_state": {"method": "r²SCAN+rVV10", "program": "dft", "energy_above_hull_meV_per_atom": 0, "magnetic_order": "none"}, "notes_on_the_results": {"notes": ["The conduction band comes within 0.02 eV of its bottom at a point near k = (0.17, 0.17, 0.17) too.", "Three bands meet at the valence top, to within 5 meV.", "The remaining notes are on the crystal's structure and ground state.", "An estimate puts this formula's other structure higher. It rests on a stored DFT result in the DFT code's r²SCAN+rVV10.", "The ground state's band edges weren't searched for again with spin–orbit coupling, so its gap with that may be too wide."]}, "run_times": {"this_property": ["r²SCAN+rVV10 single point with band energies, 6 runs (28 atoms, 3×3×3 k-mesh): from 19 s (bands at 8 k-points) to 5.0 min (bands at 320 k-points) on 16 vCPUs (AMD EPYC), summing to 17 min.", "r²SCAN+rVV10 single point with band energies (28 atoms, 3×3×3 k-mesh, bands at 1 k-point): 28 s on 4 vCPUs (AMD EPYC).", "BoltzTraP2, band interpolation and Boltzmann transport (28 atoms, 14 bands, 325 irreducible k-points): 4 s on 4 vCPUs (Intel Xeon).", "Together these used 4.5 vCPU-hours."]}}